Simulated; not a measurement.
{"formula": "Ca6Al2O", "space_group": "C2/m", "property": "Bader charges", "method": {"name": "r²SCAN, with Bader's analysis of the density", "program": "our DFT code", "known_error": "In our tests on over 100 crystals, our DFT code's and VASP's mean charges of an element differed by 0.01 e in the median, and by about 0.3 e at most, in perchlorates, where our DFT code's match a calculation with all the electrons."}, "notes": ["A Bader charge is not an oxidation state: in a salt it's usually smaller, and in an alloy it also counts how the atoms share the space.", "Our own script averages the atoms' charges, and gives any maximum of the density on a bond between two like atoms of a non-metal or metalloid to those atoms.", "Electrons between the atoms, as in an electride, count as an atom's unless the density has a maximum there."], "caution": "The crystal's structure or ground state is in some doubt; see the notes after the results.", "values": {"mean_charges_e": {"Ca": 1.24, "Al": -2.65, "O": -1.58}, "mean_basin_volumes_Å3": {"Ca": 16.9, "Al": 56.9, "O": 16.2}, "electrons_outside_the_atoms_per_formula_unit": 0.54}, "structure": {"cell": {"a": 11.832, "b": 7.116, "c": 7.189, "beta": 127.43}, "sites": [["Ca", "4i", 0.2459, 0, 0.2946], ["Ca", "8j", 0.0271, 0.2389, 0.7902], ["Al", "4i", 0.2495, 0, 0.7468], ["O", "2a", 0, 0, 0]], "relaxed_in": "r²SCAN", "starting_structure": "a calculated one from the Alexandria database"}, "ground_state": {"method": "r²SCAN", "program": "our DFT code", "energy_above_hull_meV_per_atom": 52, "magnetic_order": "ferromagnetic", "kind_of_order_is_decided_in_this_method": false}, "notes_on_the_results": {"notes": ["The density has maxima away from the nuclei, whose 0.54 electrons per formula unit belong to no atom.", "The basins leave out 4% of the cell, where the density is under 0.001 electrons per bohr³ or belongs to no atom.", "The remaining notes are on the crystal's structure and ground state.", "DFT often gives a metal weak moments that the real one lacks, so this one's may not be real."]}, "run_times": {"this_property": ["Our DFT code, r²SCAN single point with Bader charges (9 atoms, 7×7×7 k-mesh, spin-polarised): 27 s on 16 vCPUs (AMD EPYC)."]}}